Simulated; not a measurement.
{"formula": "Rh2SiAs", "space_group": "Pmc2_1", "property": "Bader charges", "method": {"name": "r²SCAN, with Bader's analysis of the density", "program": "our DFT code", "known_error": "In our tests on over 100 crystals, our DFT code's and VASP's mean charges of an element differed by 0.01 e in the median, and by about 0.3 e at most, in perchlorates, where our DFT code's match a calculation with all the electrons."}, "notes": ["Sites are numbered by element in the order of the structure's list, and are given only where an element's atoms differ by 0.05 e or more.", "A Bader charge is not an oxidation state: in a salt it's usually smaller, and in an alloy it also counts how the atoms share the space.", "Our own script averages the atoms' charges, and gives any maximum of the density on a bond between two like atoms of a non-metal or metalloid to those atoms.", "Electrons between the atoms, as in an electride, count as an atom's unless the density has a maximum there."], "values": {"mean_charges_e": {"Rh": -0.44, "Si": 0.8, "As": 0.09}, "charges_of_unlike_sites_e": {"Rh1": -0.33, "Rh2": -0.56}, "mean_basin_volumes_Å3": {"Rh": 16.1, "Si": 11.7, "As": 15.0}}, "structure": {"cell": {"a": 3.516, "b": 6.103, "c": 5.488}, "sites": [["Rh", "2a", 0, 0.0546, 0], ["Rh", "2b", 0.5, 0.4552, 0.0038], ["Si", "2a", 0, 0.3335, 0.6966], ["As", "2b", 0.5, 0.1725, 0.3187]], "relaxed_in": "r²SCAN", "starting_structure": "a calculated one from the Open Quantum Materials Database"}, "ground_state": {"method": "r²SCAN", "program": "our DFT code", "energy_above_hull_meV_per_atom": 44, "magnetic_order": "none"}, "run_times": {"this_property": ["Our DFT code, r²SCAN single point with Bader charges (8 atoms, 756 k-points): 55 s on 4 vCPUs (Intel Xeon)."]}}